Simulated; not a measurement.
{"formula": "Fe6CoRh", "space_group": "Cmmm", "property": "plasma frequency and Fermi velocity", "method": {"name": "r²SCAN", "program": "The DFT code and BoltzTraP2 26.3.1", "known_error": "In our tests on 28 metals, its plasma frequencies missed the measured ones by 13% in the median and were mostly too high, most of all in the magnets Fe and FeSn, at 1.7 and 2.6 times the measured."}, "notes": ["BoltzTraP2 interpolated the bands from 6936 irreducible k-points. The sums over the Fermi surface are at 300 K, without spin–orbit coupling. The plasma frequency is Drude's, unscreened. All electrons are taken to have one mean free path λ, which isn't calculated. Correlations that make electrons heavier are left out.", "These are the figures of the magnetic order that is given, and can change much with that order.", "The remaining notes are on the crystal's structure and ground state.", "r²SCAN puts the magnetic metals Cr, Fe and Co too low in energy beside many of their compounds, so one that has been made can seem unstable, most of all where that element is among its competing phases.", "r²SCAN can give a metal moments that are too large, or that the real one lacks, and can choose the wrong order."], "caution": "The crystal's structure or ground state is in some doubt; see the notes after the results.", "structure": {"cell": {"a": 5.765, "b": 8.195, "c": 4.085}, "sites": [["Fe", "4e", 0.25, 0.25, 0], ["Fe", "4h", 0.2398, 0, 0.5], ["Fe", "4j", 0, 0.2509, 0.5], ["Co", "2a", 0, 0, 0], ["Rh", "2b", 0.5, 0, 0]], "relaxed_in": "r²SCAN", "starting_structure": "a calculated one from the Alexandria database"}, "values": {"plasma_frequency_eV": 5.38, "rms_fermi_velocity_1e5_m_per_s": 6.51, "resistivity_times_mean_free_path_1e-16_ohm_m2": 12.8, "lowest_plasma_frequency_eV": 5.11, "highest_plasma_frequency_eV": 5.63, "resistivity_times_mean_free_path_along_best_axis_1e-16_ohm_m2": 11.5, "resistivity_times_mean_free_path_along_worst_axis_1e-16_ohm_m2": 14.0, "spin_polarisation_of_current_percent": 63}, "ground_state": {"method": "r²SCAN", "program": "dft", "energy_above_hull_meV_per_atom": 14, "magnetic_order": "ferromagnetic"}, "notes_on_the_results": {"notes": ["The plasma frequency is 5.63 eV along a, 5.38 along c and 5.11 along b, with a root mean square of 5.38.", "The resistivity times λ is 11.5 × 10⁻¹⁶ Ω m² along a, 13.0 along c and 14.0 along b, with a harmonic mean of 12.8.", "The mean plasma frequency is 4.85 eV for the majority spin and 2.32 eV for the minority spin, which add in squares. In these sums the two spins have 0.13 and 0.19 states per eV and atom, with root-mean-square velocities of 9.20 and 3.64 × 10⁵ m/s. With one relaxation time, the current's spin polarisation is 63%, in favour of the majority spin.", "The remaining notes are on the crystal's structure and ground state.", "The ground state leaves out spin–orbit coupling, which is strong on Rh, and can change or remove the moments, and with them the order and any gap."]}, "run_times": {"this_property": ["r²SCAN single point with band energies, 31 runs (8 atoms, 864 k-points, spin-polarised): from 18 s (bands at 137 k-points) to 32 s (bands at 320 k-points) on 16 vCPUs (AMD EPYC), summing to 12 min.", "BoltzTraP2, band interpolation and Boltzmann transport, 4 runs (8 atoms, 15 bands): from 32 s (137 irreducible k-points) to 68 s (2,389 irreducible k-points) on 4 vCPUs (AMD EPYC), summing to 2.9 min.", "BoltzTraP2, band interpolation and Boltzmann transport (8 atoms, 15 bands, 6,936 irreducible k-points): 2.9 min on 32 vCPUs (AMD EPYC).", "Together these used 5.0 vCPU-hours."]}}